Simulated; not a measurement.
{"formula": "DyAs", "space_group": "Fm-3m", "property": "relaxed structure and ground state", "method": {"name": "LAK", "program": "VASP 6.6.1", "in_general": "The crystal is relaxed with density functional theory in VASP, a plane-wave PAW code, using LAK, a meta-GGA functional, with spin. DFT starts from a learned potential's guess (PET-MAD or PET-OMat) where that lies near the starting structure, and from the starting structure too where the guess goes far. A few collinear magnetic orders are tried wherever a moment survives, and the relaxation keeps the starting symmetry unless such an order lowers it. All this is at 0 K, for perfectly ordered crystals, without zero-point energy, spin–orbit coupling, a Hubbard U or long-range dispersion forces. VASP gives the energies, forces and stresses, and our own optimiser moves the atoms and the cell, with the stress corrected for the finite cutoff.", "caveats": ["Holding 4f in the core can leave false steps in formation energy against La and Lu, which keep it in the valence. We haven't measured them in LAK. A frozen 4f shell overstates the lanthanides' contraction. In our r²SCAN tests against measured cells, insulators' volumes were typically 2% too large with Pr or Nd and 1 to 2% too small with Dy to Tm, against 0.5% too large with Y, La or Lu.", "Our PAW files hold the 4f electrons of Dy in the core, as those of a trivalent ion, so its 4f moments and levels are left out unless a method treats that shell by name."]}, "notes": ["Dy is calculated as trivalent, with its 4f electrons held in the core, so their moment and levels are left out.", "Holding 4f in the core can leave false steps in formation energy against La and Lu, which keep it in the valence. We haven't measured them in LAK. A frozen 4f shell overstates the lanthanides' contraction. In our r²SCAN tests against measured cells, insulators' volumes were typically 2% too large with Pr or Nd and 1 to 2% too small with Dy to Tm, against 0.5% too large with Y, La or Lu."], "values": {"volume_Å3_per_atom": 25.33, "density_g_per_cm3": 7.78, "formation_energy_eV_per_atom": -1.627, "band_gap_eV": 0.0, "magnetic_order_without_4f_moments": "none"}, "structure": {"cell": {"a": 5.874}, "sites": [["Dy", "4a", 0, 0, 0], ["As", "4b", 0.5, 0.5, 0.5]], "relaxed_in": "LAK", "starting_structure": "a measured one from the Crystallography Open Database", "before_relaxation": {"space_group": "Fm-3m", "cell": {"a": 5.78}, "sites": [["Dy", "4a", 0, 0, 0], ["As", "4b", 0.5, 0.5, 0.5]]}}, "measured": ["Measured at an unlisted temperature: a = 5.780 Å (Wyckoff, Crystal Structures, volume 1, 1963; COD 9008623). The relaxed volume is 5.0% larger."], "notes_on_the_results": {"notes": ["Relaxed DyAs: space group Fm-3m, 2 atoms in the primitive cell, 25.33 Å³ per atom, 7.78 g/cm³", "Neighbours: Dy has 6 As at 2.94 Å [DyAs₆ octahedron]. As has 6 Dy at 2.94 Å.", "Formation energy: −1.627 eV per atom, from hcp Dy (space group P6_3/mmc, with weak ferromagnetic 5d moments in LAK) and grey As (space group R-3m).", "Magnetism: no moments. No lower state came from starting with parallel spins. Dy's 4f moment is left out, since its 4f electrons are held in the core.", "Band gap (LAK): none, as the valence and conduction bands overlap, by at least 0.41 eV. The density of states at the Fermi level, averaged over about 0.1 eV, is 0.06 per eV per atom."]}, "run_times": {"this_calculation": ["VASP, LAK single point, 3 runs (2 atoms, light settings): from 32 s (9×9×9 k-mesh) to 41 s (9×9×9 k-mesh, spin-polarised) on 4 vCPUs (AMD EPYC), summing to 1.8 min.", "The learned potential PET-OMat, finite-difference Hessian to precondition DFT's relaxation, 2 runs (2 atoms): 11 to 13 s each on 4 vCPUs (Intel Xeon).", "VASP, LAK relaxation, 2 runs (2 atoms, 3 steps): 92 s (1,024 k-points) and 2.5 min (13×13×13 k-mesh) on 4 vCPUs (AMD EPYC).", "VASP, LAK single point with band energies (2 atoms, 1,024 k-points, bands at 353 k-points): 3.2 min on 4 vCPUs (AMD EPYC).", "Together these used 38 vCPU-minutes."]}}